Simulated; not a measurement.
{"material": "amorphous SiO₂/largely crystalline HfO₂ with an oxide layer of U, at 3.6×10¹⁴ cations/cm²", "family": "thinner and thicker dipole layers between amorphous silica and largely crystalline hafnia", "design": {"dopant": "U", "codopant": null, "share": 50, "cations": 4}, "added_cations_1e14_per_cm2": {"U": 3.63}, "method": "Learned potentials made this structure. NEP89 quenched the two films, and PET-MAD relaxed them, and then, with every mass set to 25 u, melted the middle of the stack at 5000 K, held it at 3200 K for 4.5 ps, cooled it to 1400 K in 9 ps and then to 100 K, and relaxed it. r²SCAN at 500 eV (PAW, Γ point, dipole correction) then relaxed it for up to 12 steps, towards 0.12 eV/Å. Atoms tagged 0 stayed where the potentials put them, and those tagged 2 moved as one body. The undoped stacks' and crystalline oxides' values were calculated beforehand in the DFT code, with the same PAW files. A threshold shift is the vacuum step of a blank, which is the same stack with a layer of HfO₂, less this stack's. The blank's layer has as many cations as this one. What HSE06 adds to the blank is taken from a blank with eight. No cell was tested for whether bonds still join the silica to the hafnia.", "check_against_measurements": "At this dose the method failed its check. With La, Al and Y, mean shifts from the blank were 0.165 V off, where predicting no shift gives 0.166, though the three came out in the measured order. From the stack with no layer, which wasn't the check's zero, they were 0.05 V off. The measured values were interpolated or scaled from other doses, and the other elements and quantities are unchecked at this one. No measured shift was compared for U.", "limits": "There is no silicon channel, gate metal or fixed charge, and the layer was put at the interface by hand. The potentials have no explicit long-range electrostatics. PET-MAD's energies favour large dipoles more than r²SCAN's do, so it probably exaggerates differences between layers. The slab's free faces can set its gap. The melt's height is fixed by an assumed volume for each oxide, which the added thickness mostly repeats.", "note": "This is one small glass. Its step scatters from glass to glass by 0.6 to 1.2 V, depending on the layer, so only the mean of many is a prediction. A state's shares are as the DFT code divides it among the atoms, and another division would give other shares.", "zero_of_the_shifts": "The blank only adds HfO₂ to HfO₂, which should shift nothing, yet its vacuum step lies 0.21 ± 0.05 V from that of the stack with no layer, for an unknown cause. So the zero of these shifts is unsure by about that much, and those from the blank were mostly more negative than the measured ones.", "threshold_shift_of_all_cells_V": {"mean": -0.295, "standard_error": 0.068, "cells": 122, "mean_from_the_stack_with_no_layer": -0.094}, "r2SCAN": {"vacuum_step_hafnia_less_silica_eV": -1.554, "slab_gap_eV": 1.511, "highest_filled_state_shares": {"O": 0.95, "Si": 0.0, "Hf": 0.05, "U": 0.0}, "lowest_empty_state_shares": {"O": 0.08, "Si": 0.0, "Hf": 0.0, "U": 0.92}, "threshold_shift_V": -0.402, "largest_force_left_eV_per_angstrom": 0.599, "dopants": {"U": {"effective_coordination_number": 5.44, "oxygen_bond_angstrom": 2.099, "share_of_its_oxygens_on_Si": 0.43, "share_of_its_oxygens_on_Hf": 0.61}}, "Si_O_Si_bridges": 41, "oxygens_on_one_Si": 14, "O_O_bonds": 0}, "structure_from_the_learned_potentials": {"cell_angstrom": [10.5, 10.5, 28.0], "elements": "O O O O O Si O Si O O O O Si O Si O Si O Si O O O O Si O Si Si Si O Si O O O Si O Si Si O Si Si O O Si O O Si O Si O O O O O O O Si Si O O O O Si O O O O O O Si O O Si O O O O Hf O Hf Hf Hf Hf O O O O O O O Hf O O O O O O Hf O Hf Hf O O O O O O Hf O O O O Hf O Hf O O O Hf O Hf O O O O Hf O O O O O Hf Hf Hf O O Hf Hf O O Hf O Hf Hf Hf O O O O U U O O U O O O O U O O", "tags": "1110100010101001100111111110100100011111110100100011001110100000010000101121112222212122212111212212111121221121212122222211221222121111121121121111111111111111", "positions_angstrom": [[4.095, 2.041, 10.008], [2.659, 7.792, 9.766], [3.631, 7.527, 12.295], [7.817, 4.798, 7.82], [2.861, 4.603, 14.124], [1.522, 1.25, 6.069], [5.402, 3.393, 7.563], [4.64, 0.647, 6.2], [6.553, 8.358, 11.383], [2.52, 8.545, 5.249], [4.069, 4.543, 9.638], [1.077, 5.396, 6.55], [4.322, 0.602, 9.295], [9.558, 6.74, 7.781], [8.636, 4.002, 6.664], [9.57, 0.936, 9.23], [3.916, 7.672, 13.894], [3.071, 0.876, 5.955], [10.462, 2.067, 8.422], [3.925, 8.038, 16.906], [1.163, 8.473, 11.856], [7.659, 6.822, 9.58], [7.55, 0.289, 10.783], [9.814, 3.773, 10.433], [8.455, 2.876, 10.406], [2.334, 7.495, 11.312], [6.326, 9.955, 11.44], [1.106, 8.886, 5.966], [9.093, 7.903, 11.619], [4.436, 5.568, 5.568], [0.708, 10.421, 5.506], [0.501, 2.996, 9.647], [4.964, 9.688, 5.566], [10.241, 6.297, 6.362], [1.336, 2.779, 5.463], [10.324, 8.03, 12.695], [3.97, 3.437, 10.861], [9.101, 0.977, 14.757], [5.538, 10.023, 14.498], [8.788, 1.272, 10.643], [5.139, 6.697, 14.408], [9.642, 5.196, 9.774], [2.011, 4.146, 6.096], [9.591, 1.264, 12.07], [1.316, 8.785, 7.593], [4.153, 4.334, 8.048], [5.552, 0.89, 15.358], [5.995, 3.208, 6.038], [0.04, 7.7, 5.584], [4.352, 5.691, 7.189], [1.847, 5.957, 11.347], [0.37, 6.142, 17.715], [7.597, 3.036, 5.933], [9.241, 5.176, 5.694], [2.943, 10.28, 9.054], [9.265, 2.005, 13.512], [7.695, 7.258, 11.146], [9.753, 3.099, 7.405], [7.307, 5.885, 11.963], [5.626, 4.54, 5.174], [3.855, 8.33, 7.488], [4.02, 8.399, 5.858], [4.667, 7.1, 5.122], [5.421, 1.825, 5.434], [1.115, 1.322, 7.614], [5.12, 10.242, 10.407], [2.792, 3.655, 7.449], [5.012, 0.698, 7.784], [2.661, 8.774, 8.51], [3.067, 4.83, 5.054], [6.147, 10.363, 12.997], [8.626, 5.834, 8.749], [9.28, 8.358, 18.369], [7.692, 0.017, 17.109], [2.316, 1.923, 22.945], [2.104, 4.524, 16.977], [3.951, 4.461, 18.789], [0.094, 6.51, 13.218], [7.566, 8.321, 22.518], [2.314, 5.734, 21.423], [0.566, 8.322, 22.521], [0.566, 3.07, 22.52], [7.566, 6.848, 21.13], [6.946, 2.831, 17.961], [0.565, 9.572, 20.936], [2.404, 5.664, 19.302], [0.566, 1.599, 21.13], [5.817, 7.176, 22.944], [0.566, 4.322, 20.937], [5.98, 1.208, 17.308], [9.314, 9.615, 22.891], [0.434, 5.245, 15.246], [5.537, 3.718, 14.814], [7.968, 2.974, 13.335], [9.315, 1.923, 22.944], [9.212, 4.248, 16.771], [4.066, 8.32, 22.521], [7.565, 1.598, 21.13], [2.417, 1.662, 17.837], [5.815, 5.734, 21.422], [9.334, 5.078, 19.357], [7.285, 6.042, 17.266], [4.116, 9.267, 14.167], [0.467, 2.632, 17.832], [2.315, 7.174, 22.946], [2.119, 8.307, 18.539], [5.814, 0.485, 21.42], [9.315, 7.174, 22.945], [9.308, 0.214, 19.393], [5.755, 5.272, 19.337], [4.063, 4.32, 20.939], [0.754, 4.406, 18.839], [7.565, 9.571, 20.934], [3.77, 3.842, 15.764], [4.064, 9.57, 20.937], [2.319, 2.301, 15.822], [2.313, 9.616, 22.894], [2.315, 0.485, 21.421], [0.566, 6.849, 21.131], [9.316, 0.486, 21.419], [5.815, 1.925, 22.945], [5.815, 4.366, 22.896], [5.868, 0.262, 19.212], [3.988, 0.278, 17.444], [7.565, 3.07, 22.521], [4.066, 1.598, 21.131], [2.61, 7.178, 14.764], [4.065, 6.847, 21.134], [7.563, 4.321, 20.937], [2.312, 4.365, 22.897], [7.516, 4.527, 18.669], [9.316, 5.735, 21.421], [0.381, 9.532, 18.752], [0.556, 8.05, 16.177], [8.554, 7.881, 15.743], [4.048, 9.271, 18.661], [7.679, 9.47, 18.799], [9.315, 4.364, 22.894], [2.2, 0.248, 19.292], [0.535, 3.339, 15.931], [5.816, 9.616, 22.893], [5.774, 7.26, 16.446], [9.551, 9.781, 15.687], [4.066, 3.07, 22.521], [7.764, 5.467, 14.624], [4.382, 5.49, 16.929], [10.18, 4.134, 11.936], [0.446, 0.011, 17.0], [1.31, 4.752, 12.907], [6.533, 4.601, 13.347], [10.028, 9.092, 13.865], [4.302, 2.805, 17.519], [9.205, 6.14, 16.16], [0.116, 2.854, 14.015], [6.273, 8.888, 15.411], [5.216, 3.778, 11.908], [2.469, 3.083, 19.257], [2.078, 6.978, 16.772], [2.595, 3.474, 11.72], [5.944, 8.321, 18.313]]}, "structure_after_r2SCAN": {"cell_angstrom": [10.5, 10.5, 28.0], "elements": "O O O O O Si O Si O O O O Si O Si O Si O Si O O O O Si O Si Si Si O Si O O O Si O Si Si O Si Si O O Si O O Si O Si O O O O O O O Si Si O O O O Si O O O O O O Si O O Si O O O O Hf O Hf Hf Hf Hf O O O O O O O Hf O O O O O O Hf O Hf Hf O O O O O O Hf O O O O Hf O Hf O O O Hf O Hf O O O O Hf O O O O O Hf Hf Hf O O Hf Hf O O Hf O Hf Hf Hf O O O O U U O O U O O O O U O O", "tags": "1110100010101001100111111110100100011111110100100011001110100000010000101121112222212122212111212212111121221121212122222211221222121111121121121111111111111111", "positions_angstrom": [[4.212, 1.933, 10.028], [2.589, 7.735, 9.723], [3.805, 7.306, 12.054], [7.817, 4.798, 7.82], [3.07, 3.811, 14.117], [1.522, 1.25, 6.069], [5.402, 3.393, 7.563], [4.64, 0.647, 6.2], [6.672, 8.209, 11.432], [2.52, 8.545, 5.249], [4.123, 4.498, 9.64], [1.077, 5.396, 6.55], [4.364, 0.511, 9.28], [9.558, 6.74, 7.781], [8.636, 4.002, 6.664], [9.542, 0.934, 9.192], [4.072, 7.143, 13.658], [3.071, 0.876, 5.955], [10.462, 2.067, 8.422], [4.328, 7.156, 16.557], [1.265, 8.286, 11.959], [7.681, 6.818, 9.588], [7.537, 0.213, 10.728], [9.86, 3.758, 10.515], [8.515, 2.814, 10.569], [2.389, 7.364, 11.262], [6.363, 9.788, 11.347], [1.106, 8.886, 5.966], [9.22, 7.695, 11.681], [4.436, 5.568, 5.568], [0.708, 10.421, 5.506], [0.498, 2.965, 9.672], [4.964, 9.688, 5.566], [10.241, 6.297, 6.362], [1.336, 2.779, 5.463], [10.422, 7.823, 12.786], [4.078, 3.348, 10.804], [9.635, 0.975, 14.896], [5.742, 9.458, 14.358], [8.795, 1.184, 10.627], [5.326, 6.119, 14.032], [9.598, 5.142, 9.795], [2.011, 4.146, 6.096], [9.615, 0.968, 12.034], [1.316, 8.785, 7.593], [4.153, 4.334, 8.048], [5.811, 0.27, 15.301], [5.995, 3.208, 6.038], [0.04, 7.7, 5.584], [4.352, 5.691, 7.189], [1.833, 5.847, 11.364], [0.838, 5.262, 17.555], [7.597, 3.036, 5.933], [9.241, 5.176, 5.694], [2.94, 10.261, 9.086], [9.584, 1.797, 13.436], [7.808, 7.118, 11.175], [9.753, 3.099, 7.405], [7.474, 5.69, 11.938], [5.626, 4.54, 5.174], [3.855, 8.33, 7.488], [4.02, 8.399, 5.858], [4.667, 7.1, 5.122], [5.421, 1.825, 5.434], [1.115, 1.322, 7.614], [5.161, 10.037, 10.306], [2.792, 3.655, 7.449], [5.012, 0.698, 7.784], [2.661, 8.774, 8.51], [3.067, 4.83, 5.054], [6.106, 10.144, 12.902], [8.626, 5.834, 8.749], [9.668, 7.345, 18.231], [8.091, -0.699, 16.939], [2.736, 0.924, 22.708], [2.442, 3.605, 16.723], [4.377, 3.489, 18.574], [0.126, 6.39, 13.517], [7.986, 7.321, 22.281], [2.734, 4.735, 21.186], [0.985, 7.322, 22.284], [0.986, 2.071, 22.283], [7.986, 5.848, 20.893], [7.333, 2.037, 17.744], [0.985, 8.573, 20.699], [2.844, 4.683, 19.061], [0.986, 0.6, 20.893], [6.237, 6.176, 22.707], [0.986, 3.323, 20.7], [6.287, 0.439, 17.232], [9.733, 8.615, 22.654], [0.806, 4.584, 15.057], [5.848, 3.187, 14.536], [8.339, 2.845, 13.44], [9.734, 0.924, 22.707], [9.501, 3.697, 16.465], [4.486, 7.321, 22.284], [7.984, 0.598, 20.893], [2.602, 0.655, 17.569], [6.235, 4.735, 21.185], [9.754, 4.174, 19.125], [7.733, 5.436, 17.185], [4.315, 8.677, 14.164], [0.69, 1.826, 17.524], [2.735, 6.174, 22.709], [2.681, 7.306, 18.428], [6.234, -0.514, 21.182], [9.735, 6.174, 22.708], [9.771, -0.798, 19.134], [6.152, 4.362, 19.09], [4.483, 3.321, 20.702], [1.149, 3.473, 18.616], [7.985, 8.572, 20.697], [4.075, 2.878, 15.532], [4.483, 8.571, 20.7], [2.574, 1.398, 15.58], [2.733, 8.616, 22.657], [2.735, -0.514, 21.184], [0.986, 5.849, 20.894], [9.735, -0.514, 21.182], [6.235, 0.925, 22.708], [6.235, 3.367, 22.659], [6.273, -0.666, 19.014], [4.319, -0.602, 17.271], [7.985, 2.07, 22.284], [4.486, 0.599, 20.894], [2.782, 6.431, 14.345], [4.485, 5.847, 20.897], [7.983, 3.322, 20.7], [2.732, 3.366, 22.66], [7.946, 3.742, 18.398], [9.736, 4.735, 21.184], [0.852, 8.441, 18.53], [1.17, 7.251, 16.277], [9.094, 7.455, 15.781], [4.492, 8.368, 18.442], [8.124, 8.567, 18.59], [9.735, 3.364, 22.656], [2.554, -0.738, 19.065], [0.858, 2.584, 15.646], [6.236, 8.616, 22.656], [6.257, 6.55, 16.025], [9.78, 9.601, 15.678], [4.485, 2.07, 22.284], [7.687, 5.361, 14.722], [4.669, 4.609, 16.69], [10.298, 4.145, 11.996], [0.903, -0.764, 16.894], [1.546, 4.62, 12.978], [6.735, 4.334, 13.239], [10.109, 8.973, 13.874], [4.678, 1.9, 17.282], [9.6, 5.649, 16.077], [0.601, 2.453, 13.63], [6.654, 8.268, 15.04], [5.354, 3.628, 11.814], [2.796, 2.097, 18.948], [2.585, 6.005, 16.633], [2.69, 3.422, 11.63], [6.366, 7.533, 17.91]]}, "run_times": ["melt and quench of 2 cells with the learned potential PET-MAD, 64 runs (160 atoms): 1,976 to 4,891 s each on 4 vCPUs (AMD EPYC, Intel Xeon).", "r²SCAN relaxation, 128 runs (160 atoms): 357 to 4,882 s each on 16 vCPUs (AMD EPYC, Intel Xeon).", "HSE06 single point, 4 runs (160 atoms): 571 to 777 s each on 16 vCPUs (AMD EPYC)."]}